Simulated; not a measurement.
{"formula": "PbS", "space_group": "Fm-3m", "property": "a dopant's or impurity's charge states, levels and formation energy", "of": {"defect": "Ta on Pb's site"}, "series": ["Guests on Pb's site in PbS (Fm-3m)", "Ta on Pb's site in different crystals"], "results": {"r²SCAN+rVV10": {"method": {"name": "r²SCAN+rVV10 supercell at one k-point, searched from several starting structures in PBEsol, corrected for its size, and set against HSE06's band edges, with the energies of the states that are stable or nearly so from a larger supercell of 128 atoms at four k-points", "program": "VASP 6.6.1 for the supercells and the alignment of the band edges, and our DFT code for the host's permittivities, gap in HSE06 and competing phases, with our own scripts for the search, the relaxations and the size correction", "known_error": "As it's run here, against 33 measured levels of 4d and 5d metals on a site (21 in Si or Ge), this method was 0.18 eV off on average, or 14% of the gap (35% at worst), and mostly too high, where guessing mid-gap is 26% off. Any that it didn't find in the gap (5) count as at its edge. That passed our mark. For impurities of all sorts it missed our pass mark in Ge, since it lacked over a fifth of the levels and it often mistook the change from one guest to another: 29 levels were 24% of the gap off on average, and mostly too high. The tests of the method as it's run here weren't blind: the calculation, and our rules for which values count, were refined after results on those cases had been seen, though nothing was fitted to them. Formation energies were checked only for 8 interstitial 3d metals in Si, and were 0.43 eV (16%) from measured ones on average, and mostly too low.", "formation_energies": "They are VASP's, all lowered by 0.03 eV, which is our DFT code's difference from it on single points at a charge of +3, each with its own elements. That is because VASP's PAW files here are lighter."}, "values": {"host_band_gap_in_HSE06_eV": 0.8, "stable_charges": [3, 2, 1, 0], "further_charges_may_be_stable": true, "transition_levels": [{"charges": "+3/+2", "rests_on": "a hydrogen-like model with r²SCAN's band mass", "above_valence_band_eV": 0.8, "below_conduction_band_eV": 0.01, "kind": "shallow donor"}, {"charges": "+2/+1", "rests_on": "a hydrogen-like model with r²SCAN's band mass", "above_valence_band_eV": 0.8, "below_conduction_band_eV": 0.0, "kind": "shallow donor"}, {"charges": "+1/0", "rests_on": "a hydrogen-like model with r²SCAN's band mass", "above_valence_band_eV": 0.8, "below_conduction_band_eV": 0.0, "kind": "shallow donor"}], "formation_energy_with_fermi_level_at_valence_band_top_eV": {"+3": -0.58, "+2": 0.22, "+1": 1.02, "0": 1.82}, "formation_energy_with_fermi_level_in_mid_gap_eV": 0.63, "growth_for_these_energies": {"favours_the_defect": "most", "chemical_potentials_from_elements_at_0_K_eV": {"Ta": -1.4, "Pb": 0.0}, "in_equilibrium_with": ["solid PbTaS₂ from the Materials Project"]}}, "bader_charges": {"method": "Bader's partition of r²SCAN+rVV10's density in our DFT code, on VASP's structures and spins, in units of e. They are usually much smaller than formal charges.", "by_the_cell's_charge": {"+3": {"guest": 2.21, "atom_that_it_replaces": 1.06, "nearest_neighbours": [{"element": "S", "count": 6, "mean_charge": -1.03, "in_the_perfect_crystal": -1.06}]}}}, "second_code": {"method": "Our DFT code repeated the stable states in r²SCAN+rVV10 as single points on VASP's structures and spins, with its own PAW files and its own energies of the elements. It then searched each for a lower electronic state, with the spin free and the atoms held. The structures, the band edges, any change in a larger supercell and any hydrogen-like estimate are taken from the first calculation, so those aren't checked.", "formation_energy_from_the_elements_in_mid_gap": {"VASP_eV": -0.75, "dft_eV": -0.77, "difference_as_percent": -3.4}, "search_by_charge": {"+3": "It found no state more than 0.05 eV lower."}}}, "HSE06": {"method": {"name": "HSE06 supercell at one k-point, with the atoms relaxed from where r²SCAN+rVV10 left them after a search in PBEsol, and corrected for its size, with r²SCAN+rVV10's changes of energy in a larger supercell of 128 atoms at four k-points", "program": "Our DFT code, after the semilocal runs in VASP 6.6.1, with our own scripts for the search, the relaxations and the size correction", "known_error": "As it's run here, against 33 measured levels of 4d and 5d metals on a site (21 in Si or Ge), this method was 0.12 eV off on average, or 10% of the gap (32% at worst), and mostly too high, where guessing mid-gap is 26% off. Any that it didn't find in the gap (6) count as at its edge. That passed our mark. For impurities of all sorts it missed our pass mark in Ge, since it lacked over a fifth of the levels and it often mistook the change from one guest to another: 30 levels were 24% of the gap off on average, and mostly too high. The tests of the method as it's run here weren't blind: the calculation, and our rules for which values count, were refined after results on those cases had been seen, though nothing was fitted to them."}, "values": {"host_band_gap_eV": 0.8, "stable_charges": [3, 2, 1, 0], "further_charges_may_be_stable": true, "transition_levels": [{"charges": "+3/+2", "rests_on": "a hydrogen-like model with r²SCAN's band mass", "above_valence_band_eV": 0.8, "below_conduction_band_eV": 0.0, "kind": "shallow donor"}, {"charges": "+2/+1", "rests_on": "a hydrogen-like model with r²SCAN's band mass", "above_valence_band_eV": 0.8, "below_conduction_band_eV": 0.0, "kind": "shallow donor"}, {"charges": "+1/0", "rests_on": "a hydrogen-like model with r²SCAN's band mass", "above_valence_band_eV": 0.8, "below_conduction_band_eV": 0.0, "kind": "shallow donor"}]}}, "DD-RSH-CAM": {"method": {"name": "DD-RSH-CAM supercell at one k-point, with the atoms relaxed from where r²SCAN+rVV10 left them after a search in PBEsol, and corrected for its size, with r²SCAN+rVV10's changes of energy in a larger supercell of 128 atoms at four k-points", "program": "Our DFT code, after the semilocal runs in VASP 6.6.1, with our own scripts for the search, the relaxations and the size correction", "known_error": "As it's run here, against 31 measured levels of 4d and 5d metals on a site (21 in Si or Ge), this method was 0.17 eV off on average, or 13% of the gap (32% at worst), and mostly too high, where guessing mid-gap is 25% off. Any that it didn't find in the gap (6) count as at its edge. That passed our mark. It gave no value for 2 more. For impurities of all sorts it missed our pass mark in Ge, since it lacked over a fifth of the levels and it often mistook the change from one guest to another: 30 levels were 23% of the gap off on average, and mostly too high. The tests of the method as it's run here weren't blind: the calculation, and our rules for which values count, were refined after results on those cases had been seen, though nothing was fitted to them."}, "values": {"host_band_gap_eV": 0.59, "stable_charges": [3, 2, 1, 0], "further_charges_may_be_stable": true, "transition_levels": [{"charges": "+3/+2", "rests_on": "a hydrogen-like model with r²SCAN's band mass", "above_valence_band_eV": 0.59, "below_conduction_band_eV": 0.0, "kind": "shallow donor"}, {"charges": "+2/+1", "rests_on": "a hydrogen-like model with r²SCAN's band mass", "above_valence_band_eV": 0.59, "below_conduction_band_eV": 0.0, "kind": "shallow donor"}, {"charges": "+1/0", "rests_on": "a hydrogen-like model with r²SCAN's band mass", "above_valence_band_eV": 0.59, "below_conduction_band_eV": 0.0, "kind": "shallow donor"}]}}}, "agreement": "The functionals r²SCAN+rVV10, HSE06 and DD-RSH-CAM agree that this defect can turn positive (a donor level), and that it is stable at a charge of +3, +2, +1 and 0. A level counts here however deep it is, and needn't dope the crystal. Further charges may be stable in each. Of the levels that can be compared, (+3/+2) differs most: r²SCAN+rVV10, HSE06 and DD-RSH-CAM make it shallow by the same hydrogen-like model, and differ by under 1% of the gap. These results aren't independent: the hybrids start from r²SCAN+rVV10's structures and spins, or from each other's, and try no other charge, and r²SCAN+rVV10 takes HSE06's band edges.", "formation_energy_from_the_elements_in_mid_gap": {"about": "The guest comes from its element at 0 K, and any atom that it replaces returns to its own, so no compound limits their chemical potentials. The Fermi level is in the middle of HSE06's gap, and each method has its own lowest charge there. The elements have r²SCAN's structures and magnetic orders in each method, but for weak moments and moves worth under 0.05 eV, and any change that r²SCAN found in a larger supercell is added in each. Unless it's noted otherwise, the r²SCAN and rev-vdW-DF2 values are VASP's, shifted by our DFT code's difference from it on single points in r²SCAN. The HSE06 value comes from the same code and supercells as its levels, with no dispersion forces. The rev-vdW-DF2 value comes from single points in VASP on r²SCAN's structures and spins, at each charge within 0.5 eV of the lowest in r²SCAN. HSE06's and rev-vdW-DF2's formation energies haven't been checked against measurements. HSE06's value rests on elemental Ta, and a hybrid is poorly suited to a metal with partly filled d bands.", "r²SCAN+rVV10": {"program": "VASP, shifted towards our DFT code", "charge": 3, "energy_eV": -0.77}, "HSE06": {"program": "our DFT code", "charge": 3, "energy_eV": -1.08, "by_charge_with_fermi_level_at_valence_band_top_eV": {"+3": -2.28}}, "rev-vdW-DF2": {"program": "VASP, shifted towards our DFT code", "charge": 3, "energy_eV": -0.62}, "agreement": {"on_the_sign": "they agree", "spread_eV": 0.46, "spread_as_percent_of_the_mean_size": 56}}, "explaining_quantities": {"about": "These are for the first supercell, and the charges that came out stable, except those whose energy is only an estimate. Each functional relaxes from the last one's structure, and stops once it's predicted to gain under 8 meV more (16 in r²SCAN, after its first step), so distances may be a few hundredths of an Å off its own minimum, or still the last one's. One k-point can split bonds that should be equal, by as much as 6% for a soft centre in a narrow gap, and so a splitting of that size doesn't show a real distortion. A guest's move off its site may be false too. Orbitals are Kohn–Sham ones at the supercell's one k-point, which misses the band edges, and count from that functional's own valence-band top with no correction for the cell's charge, so they aren't transition levels. The nearest atoms needn't all be bonded.", "host_band_edges_on_r²SCAN+rVV10's_structure_with_the_mean_potentials_aligned": {"r²SCAN+rVV10": {"valence_band_top_eV": 0.0, "conduction_band_bottom_eV": 0.6}, "HSE06": {"valence_band_top_eV": -0.15, "conduction_band_bottom_eV": 0.66}}, "host_static_permittivity_in_r²SCAN_principal_values": [217.1, 217.1, 217.1], "r²SCAN+rVV10": {"moments_and_shares": "within VASP's atomic spheres", "nearest_atoms_of_the_replaced_atom_Å": {"S": [2.97, 2.97, 2.97, 2.97, 2.97, 2.97]}, "by_charge": {"+3": {"nearest_atoms_Å": {"S": [2.47, 2.47, 2.51, 2.52, 2.52, 2.52]}, "guest_off_its_site_Å": 0.01, "largest_move_of_a_host_atom_Å": 0.5, "the_cell's_moment_μB": 0, "highest_filled_orbital": {"eV": -0.51, "percent_on_the_guest": 3}, "lowest_empty_orbital": {"eV": 0.89, "percent_on_the_guest": 6}}}}, "HSE06": {"moments_and_shares": "Hirshfeld's and Voronoi's, in our DFT code", "nearest_atoms_of_the_replaced_atom_Å": {"S": [2.97, 2.97, 2.97, 2.97, 2.97, 2.97]}, "by_charge": {"+3": {"nearest_atoms_Å": {"S": [2.45, 2.45, 2.5, 2.5, 2.5, 2.5]}, "guest_off_its_site_Å": 0.0, "largest_move_of_a_host_atom_Å": 0.52, "the_cell's_moment_μB": 0, "highest_filled_orbital": {"eV": -0.56, "percent_on_the_guest": 2}, "lowest_empty_orbital": {"eV": 1.14, "percent_on_the_guest": 2}}}}, "DD-RSH-CAM": {"moments_and_shares": "Hirshfeld's and Voronoi's, in our DFT code", "nearest_atoms_of_the_replaced_atom_Å": {"S": [2.97, 2.97, 2.97, 2.97, 2.97, 2.97]}, "by_charge": {"+3": {"nearest_atoms_Å": {"S": [2.45, 2.45, 2.5, 2.5, 2.5, 2.5]}, "guest_off_its_site_Å": 0.0, "largest_move_of_a_host_atom_Å": 0.52, "the_cell's_moment_μB": 0, "highest_filled_orbital": {"eV": -0.6, "percent_on_the_guest": 2}, "lowest_empty_orbital": {"eV": 0.95, "percent_on_the_guest": 2}}}}}, "structure": {"host": {"relaxed_in": "r²SCAN+rVV10", "relaxed_by": "our DFT code", "cell": {"a": 5.942}, "sites": [["Pb", "4a", 0, 0, 0], ["S", "4b", 0.5, 0.5, 0.5]], "starting_structure": "a measured one from the Crystallography Open Database"}, "defect_in_r²SCAN+rVV10": {"supercell_vectors_Å": [[8.913, 0.0, -8.913], [0.0, 8.913, -8.913], [8.913, 8.913, 0.0]], "the_16_nearest_atoms_from_the_guest_by_charge_Å": {"+3": [["S", 0.01, 2.47, 0.01], ["S", 0.01, -2.47, 0.0], ["S", -2.51, 0.01, 0.01], ["S", 0.0, 0.0, 2.52], ["S", 2.52, 0.0, 0.0], ["S", 0.02, 0.01, -2.52], ["Pb", -2.97, -2.96, 0.02], ["Pb", 0.02, -2.97, -2.97], ["Pb", -2.97, 2.97, 0.01], ["Pb", 0.01, 2.98, -2.97], ["Pb", -2.99, 0.01, -2.97], ["Pb", 0.01, 2.98, 2.98], ["Pb", 2.98, 2.98, 0.01], ["Pb", 0.0, -2.97, 2.99], ["Pb", 3.0, -2.97, 0.0], ["Pb", -2.99, 0.0, 2.99]]}}}, "notes": {"on all the methods": ["Charges from +3 to +1 were calculated, in a supercell of 54 atoms whose images lie 12.6 Å apart. There, at one mean-value k-point, away from Γ, VASP relaxed 13 defect structures with PBEsol, and then, with r²SCAN+rVV10, the best at each charge that the defect held. A relaxation stops, often at its first step in the second functional, once it is predicted to gain under 4 meV more in the first or 8 meV in the second (16 after its first step), and that gain is counted. One that runs out of steps may have up to 50 meV left. The size correction (after Kumagai and Oba) uses a static permittivity of over 200. Of the structures in PBEsol, 4 began from random distortions, at a charge of +3. Where PBEsol left other forms near the best there, the lowest few were relaxed in r²SCAN+rVV10 too. That stage found no clearly lower state that is counted.", "Only the nearest neighbours are listed, so longer bonds may be left out.", "Every value leaves out spin–orbit coupling, which in r²SCAN+rVV10 narrows the host's gap by 0.48 eV (82%). It is strong in the 5d shell of Ta, so any level or spin that involves that shell is less sure.", "The host was relaxed with its symmetry kept. On a coarser k-mesh that both codes took, VASP's gap with the supercell's PAW files differs from our DFT code's in HSE06 by +0.011 eV (+1.4%), and in DD-RSH-CAM by +0.051 eV (+8.7%). The conduction-band bottom is set by our DFT code's gap, so depths below it from VASP's cells would change by as much against VASP's own.", "DD-RSH-CAM's share of exact exchange comes from the electronic permittivity in r²SCAN, and wasn't made self-consistent. Fitted to the screening in the random-phase approximation on r²SCAN's bands, its inverse range is 1.22 Å⁻¹.", "Spin–orbit coupling closes the host's gap in r²SCAN, or nearly does, and may invert its bands, so that gap's change may understate how far the edges move.", "The search can still miss a lower structure. In 91 settled defects of a random sample, twelve further random starting structures at each charge that they held lowered the least energy at some Fermi level by over 0.1 eV in 11, in r²SCAN's first supercell. The median of those falls was 0.4 eV (17% of the gap), and the largest 1.9 eV. Counting unstable charges too, 27 of 424 states fell by over 0.1 eV. This record's values include no such further random structures.", "To scale any error here, 0.1 eV is 12% of this crystal's gap in HSE06. The tests and other runs of ours that the methods' notes cite mostly used earlier builds of the programs."], "on r²SCAN+rVV10": ["Aligned by the mean electrostatic potential, HSE06's valence-band top lies 0.15 eV below r²SCAN+rVV10's, and its conduction-band bottom 0.06 eV above r²SCAN+rVV10's, whose gap is 0.60 eV with the supercell's settings. Unless it is said below, a deep level stays put while those edges move, so its depth changes by that edge's shift.", "With r²SCAN+rVV10, VASP also relaxed the states that are stable or nearly so in a larger supercell, of 128 atoms whose images lie 16.8 Å apart, and corrected them likewise. That changed their energies by −0.01 eV at +3. In that cell they and the perfect crystal were last relaxed with four k-points in place of one, which by itself changed their energies by up to 0.06 eV. The results include those changes, while the structures are the first cell's. Any other charge takes the change of the nearest one that was repeated. Counting from the valence-band top, the first cell alone gave (+3/+2) shallow, under 0.01 eV from the conduction-band bottom by a hydrogen-like model; (+2/+1) shallow, under 0.01 eV from the conduction-band bottom by a hydrogen-like model; (+1/0) shallow, under 0.01 eV from the conduction-band bottom by a hydrogen-like model.", "The level (+3/+2) is shallow: no deeper state of its electron was found by a search that began in PBEsol, and a hydrogen-like model with a calculated band mass of 0.19 free-electron masses binds it by under 0.01 eV. The level (+2/+1) is shallow: no deeper state of its electron was found by a search that began in PBEsol, and a hydrogen-like model with a calculated band mass of 0.19 free-electron masses binds it by under 0.01 eV. The level (+1/0) is shallow: no supercell had that charge, and a hydrogen-like model with a calculated band mass of 0.19 free-electron masses binds it by under 0.01 eV.", "At a charge of +3, it has 6 S at 2.47 to 2.52 Å, where Pb had 6 S at 2.97 Å.", "Where Ta has a partly filled d or f shell, its levels are less sure, since r²SCAN misplaces such a shell. No run was made at a charge of 0, so a deeper state there isn't ruled out. No run was made at a negative charge, since the search stops where PBEsol shows no level of the defect's own for more electrons, so such a state isn't ruled out.", "With the Fermi level less than 0.19 eV above the valence-band top its energy is below zero, so it would form until it had pushed the Fermi level back.", "The chemical potentials rest on energies at 0 K in r²SCAN+rVV10, by our DFT code, of the elements, the host and any competing phases, each relaxed within its symmetry and searched for lower magnetic states in small cells. Those phases were picked from lists of known and predicted crystals by earlier calculations and learned potentials' estimates, so one may have been missed. Unmeasured cells that seem to be only the host with a little of the guest weren't counted.", "The formation energy depends only on the difference between the two chemical potentials, and other pairs may give the same."], "on HSE06": ["Our DFT code then relaxed the perfect cell and two of the defect's structures in HSE06, on the same lattice but without dispersion forces. The perfect cell's atoms hardly moved. The valence-band top is the perfect cell's highest level, moved by HSE06's step from its k-point to the true top, and the gap of 0.8 eV is HSE06's by our DFT code.", "At each structure's end our DFT code searched for a lower electronic state, with the net spin free. The atoms were held in that search, so it can miss a state that is lower only once they have moved. For the states that count it found none more than 0.03 eV lower.", "With r²SCAN+rVV10, VASP also relaxed the states that are stable or nearly so in a larger supercell, of 128 atoms whose images lie 16.8 Å apart, and corrected them likewise. That changed their energies by −0.01 eV at +3. In that cell they and the perfect crystal were last relaxed with four k-points in place of one, which by itself changed their energies by up to 0.06 eV. HSE06 wasn't run in that cell, and its energies at those charges are given the same changes. Any other charge takes the change of the nearest one that was repeated.", "As the Fermi level rises through the gap, the defect's charge goes from +3 to +2, then +1, then 0. (+3/+2) is shallow: no deeper state of its electron was found, and a hydrogen-like model with a calculated band mass of 0.19 free-electron masses binds it by under 0.01 eV. (+2/+1) is shallow: no deeper state of its electron was found, and a hydrogen-like model with a calculated band mass of 0.19 free-electron masses binds it by under 0.01 eV. (+1/0) is shallow: no supercell had that charge, and a hydrogen-like model with a calculated band mass of 0.19 free-electron masses binds it by under 0.01 eV. No negative state was found to be stable in the gap.", "Counting from the valence-band top, the study from r²SCAN+rVV10's energies, in the same gap, has (+3/+2) shallow, under 0.01 eV from the conduction-band bottom by a hydrogen-like model; (+2/+1) shallow, under 0.01 eV from the conduction-band bottom by a hydrogen-like model; (+1/0) shallow, under 0.01 eV from the conduction-band bottom by a hydrogen-like model.", "At a charge of +3, it has 6 S at 2.45 to 2.50 Å, where Pb had 6 S at 2.97 Å.", "In HSE06 some of the charge is in a band at a charge of +2, so that state is left out.", "The defect's own relaxation in HSE06 gained 0.03 eV at +3.", "Where Ta has a partly filled d or f shell, its levels are less sure, since its starting structures and spins come from semilocal functionals, and a hybrid too can misplace such a shell. No run was made at a charge of 0, so a deeper state there isn't ruled out. No run was made at a negative charge, since the search stops where PBEsol shows no level of the defect's own for more electrons, so such a state isn't ruled out.", "These further numbers aren't settled. A state at a charge of +2 isn't counted, since some of the charge is in a band. If it is counted, then by HSE06's own states, at +3 and +2, (+3/+2) lies 0.15 eV inside the conduction band. The energy of so spread an electron depends on the cell. At its one k-point, the perfect crystal's lowest empty level lies 0.35 eV above the conduction-band bottom, and the electron gains up to 0.09 eV by exchange with itself.", "A shallow level's depth isn't the hybrid's own, since the model takes the mass and permittivity that the study in r²SCAN used."], "on DD-RSH-CAM": ["Our DFT code then relaxed the perfect cell and two of the defect's structures in DD-RSH-CAM, on the same lattice but without dispersion forces. The perfect cell's atoms hardly moved. The valence-band top is the perfect cell's highest level, moved by DD-RSH-CAM's step from its k-point to the true top, and the gap of 0.6 eV is DD-RSH-CAM's by our DFT code. DD-RSH-CAM's share of exact exchange falls from 100% at short range to 7% at long range, which is the inverse of the crystal's electronic permittivity, and is half way between at 0.4 Å.", "At each structure's end our DFT code searched for a lower electronic state, with the net spin free. The atoms were held in that search, so it can miss a state that is lower only once they have moved. For the states that count it found none more than 0.03 eV lower.", "With r²SCAN+rVV10, VASP also relaxed the states that are stable or nearly so in a larger supercell, of 128 atoms whose images lie 16.8 Å apart, and corrected them likewise. That changed their energies by −0.01 eV at +3. In that cell they and the perfect crystal were last relaxed with four k-points in place of one, which by itself changed their energies by up to 0.06 eV. DD-RSH-CAM wasn't run in that cell, and its energies at those charges are given the same changes. Any other charge takes the change of the nearest one that was repeated.", "As the Fermi level rises through the gap, the defect's charge goes from +3 to +2, then +1, then 0. (+3/+2) is shallow: no deeper state of its electron was found, and a hydrogen-like model with a calculated band mass of 0.19 free-electron masses binds it by under 0.01 eV. (+2/+1) is shallow: no deeper state of its electron was found, and a hydrogen-like model with a calculated band mass of 0.19 free-electron masses binds it by under 0.01 eV. (+1/0) is shallow: no supercell had that charge, and a hydrogen-like model with a calculated band mass of 0.19 free-electron masses binds it by under 0.01 eV. No negative state was found to be stable in the gap.", "Counting from the valence-band top, the study from r²SCAN+rVV10's energies, in HSE06's gap of 0.8 eV, has (+3/+2) shallow, under 0.01 eV from the conduction-band bottom by a hydrogen-like model; (+2/+1) shallow, under 0.01 eV from the conduction-band bottom by a hydrogen-like model; (+1/0) shallow, under 0.01 eV from the conduction-band bottom by a hydrogen-like model.", "At a charge of +3, it has 6 S at 2.45 to 2.50 Å, where Pb had 6 S at 2.97 Å.", "In DD-RSH-CAM some of the charge is in a band at a charge of +2, so that state is left out.", "The defect's own relaxation in DD-RSH-CAM gained 0.02 eV at +3.", "Where Ta has a partly filled d or f shell, its levels are less sure, since its starting structures and spins come from semilocal functionals, and a hybrid too can misplace such a shell. No run was made at a charge of 0, so a deeper state there isn't ruled out. No run was made at a negative charge, since the search stops where PBEsol shows no level of the defect's own for more electrons, so such a state isn't ruled out.", "These further numbers aren't settled. A state at a charge of +2 isn't counted, since some of the charge is in a band. If it is counted, then by DD-RSH-CAM's own states, at +3 and +2, (+3/+2) lies 0.16 eV inside the conduction band. The energy of so spread an electron depends on the cell. At its one k-point, the perfect crystal's lowest empty level lies 0.37 eV above the conduction-band bottom, and the electron gains up to 0.12 eV by exchange with itself.", "A shallow level's depth isn't the hybrid's own, since the model takes the mass and permittivity that the study in r²SCAN used."]}, "run_times": ["HSE06 single point, with a search for lower states, in our DFT code (54 atoms): 236 s on 8 vCPUs (AMD EPYC).", "HSE06 relaxation, with a search for lower states, in our DFT code, 3 runs (54 atoms): 85 to 623 s each on 8 vCPUs (AMD EPYC, Intel Xeon).", "HSE06 band edges of the host in our DFT code (2 atoms): 5 s on 16 vCPUs (AMD EPYC).", "DD-RSH-CAM single point, with a search for lower states, in our DFT code (54 atoms): 211 s on 8 vCPUs (AMD EPYC).", "DD-RSH-CAM relaxation, with a search for lower states, in our DFT code, 3 runs (54 atoms): 161 to 607 s each on 8 vCPUs (AMD EPYC, Intel Xeon).", "DD-RSH-CAM band edges of the host in our DFT code (2 atoms): 6 s on 16 vCPUs (AMD EPYC).", "HSE06 single point of a reference in our DFT code, 2 runs (1 atoms): 13 to 15 s each on 8 vCPUs (AMD EPYC).", "r²SCAN+rVV10 single point, with a search for lower states, in our DFT code, 2 runs (54 atoms): 29 to 82 s each on 8 vCPUs (AMD EPYC, Intel Xeon).", "r²SCAN+rVV10 single point of a reference in our DFT code, 2 runs (1 atoms): 2 to 6 s each on 8 vCPUs (AMD EPYC, Intel Xeon)."]}